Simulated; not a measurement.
{"formula": "La3Al2Sn4", "space_group": "C2/m", "property": "optical response and colour of a metal", "method": {"name": "r²SCAN", "program": "dft", "known_error": "In our tests on 21 metals, its reflectance near 633 nm missed the measured one by 4 percentage points in the median, but by 19 to 28 in copper, TiN and AuAl₂, and in an earlier test by 38 in VN."}, "notes": ["The spectrum is that of independent particles, without local fields or spin–orbit coupling. The free electrons' damping isn't calculated, but taken as 0.1 eV. The transitions between bands are smeared by 0.1 eV, and their lifetimes, which would smooth peaks and dips, are left out.", "A reflectance is a flat surface's at normal incidence, and the colour is that of its mirror reflection in daylight. They and ε are means over polarisations. The film is free-standing and has that mean ε, and the sunlight is AM1.5G. The sphere is far smaller than the wavelength, and a value for a range is a mean over photon energy. The dip is the lowest clear local minimum from 390 to 750 nm, and its place is only rough.", "r²SCAN misplaces the f levels of La, so the transitions from or to them are unreliable.", "The lowest plasmon is taken as the first energy at which ε₁ rises through zero with an ε₂ under 2, or under 5 if that zero is sharp. The strongest peak of energy loss can lie far higher. Over 8 eV ε₁ often grazes zero, so the plasmon can be many eV wide, and another zero could have counted. Its energy hasn't been tested against measurement."], "structure": {"cell": {"a": 12.235, "b": 4.598, "c": 9.241, "beta": 100.7}, "sites": [["La", "2a", 0, 0, 0], ["La", "4i", 0.331, 0, 0.334], ["Al", "4i", 0.3571, 0, 0.6874], ["Sn", "4i", 0.0375, 0, 0.3597], ["Sn", "4i", 0.3076, 0, 0.9597]], "relaxed_in": "r²SCAN", "starting_structure": "a calculated one from the Alexandria database"}, "values": {"unscreened_plasma_energy_of_free_electrons_eV": 3.54, "least_unscreened_plasma_energy_over_polarisations_eV": 2.95, "polarisation_of_plasmon_and_onset": "in the direction in which the crystal conducts best", "lowest_plasmon_eV": 12.81, "interband_onset_eV": null, "reflectance_percent": {"450 nm": 47, "550 nm": 45, "633 nm": 47, "650 nm": 48}, "permittivity_at_633_nm": {"ε1": 1.4, "ε2": 14}, "dip_in_reflectance": {"wavelength_nm": 520, "reflectance_percent": 45}, "interband_ε2": {"0.5 eV": 45, "0.75 eV": 34, "1 eV": 32, "1.25 eV": 27, "1.5 eV": 21, "2 eV": 14, "3 eV": 17, "5 eV": 7.9}, "colour_CIELAB": {"L*": 73, "a*": 2, "b*": -2, "C*": 2}, "sunlight_absorbed_by_an_opaque_piece_percent": 45, "daylight_through_a_10_nm_film_percent": 30, "width_of_hyperbolic_range_eV": 0.0, "absorption_of_a_small_sphere_in_water_um2_per_um3": {"400 to 700 nm": 15, "700 to 1350 nm": 6.1}, "mean_interband_ε2_from_800_to_2500_nm": 31}, "ground_state": {"method": "r²SCAN", "program": "dft", "energy_above_hull_meV_per_atom": 66, "magnetic_order": "none"}, "notes_on_the_results": {"notes": ["The free electrons' plasma energy is 3.54 eV (4.0 at 27° from c, 3.6 along b and 3.0 at 38° from a). The plasmon is given for light polarised in the direction in which the crystal conducts best. That polarisation's ε₁ first rises through zero at 1.93 eV, but with an ε₂ of 14 that is too damped to count as a plasmon. The lowest zero that is sharp, or has little loss, is the plasmon at 12.81 eV.", "For light polarised in the direction in which the crystal conducts best, the ε₂ of the transitions between bands is already over 1 at 0.3 eV, the lowest energy that is looked at, so no onset is given. A clear window, in which it stays under 1 just above the plasmon, is looked for only where the plasmon lies under 5 eV.", "The absorption of a small sphere of it in water has no strong, clear peak between 0.5 and 5 eV, but rises to 67 μm² per μm³ by 5 eV. The sphere's plasmon needs ε₁ near −3.5 and a small ε₂.", "From 0.71 eV to 1.93 eV, ε₁ is negative for one polarisation and positive for another, and that is the widest of several such stretches. But to count as hyperbolic it has to be larger in size than ε₂ in both, and no such range is 0.05 eV wide. Within that stretch it comes nearest at 0.92 eV, where ε is −9.8 + 38i at 33° from c and 6.8 + 26i at 43° from a."]}, "run_times": {"this_property": ["r²SCAN single point with independent-particle optics (9 atoms, 240 k-points, 155 bands, k·p interpolation between the k-points): 6.9 min on 4 vCPUs (Intel Xeon)."]}}